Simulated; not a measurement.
{"material": "amorphous SiO₂/largely crystalline HfO₂ with an oxide layer of 75% Y and 25% W", "family": "dipole layers between amorphous silica and largely crystalline hafnia", "design": {"dopant": "Y", "codopant": "W", "share": 25}, "added_cations_1e14_per_cm2": {"W": 1.81, "Y": 5.44}, "method": "Learned potentials made this structure. NEP89 quenched the two films, and PET-MAD relaxed them, and then, with every mass set to 25 u, melted the middle of the stack at 5000 K, held it at 3200 K for 4.5 ps, cooled it to 1400 K in 9 ps and then to 100 K, and relaxed it. r²SCAN at 500 eV (PAW, Γ point, dipole correction) then relaxed it for up to 12 steps, towards 0.12 eV/Å. Atoms tagged 0 stayed where the potentials put them, and those tagged 2 moved as one body. The undoped stacks' and crystalline oxides' values were calculated beforehand in the DFT code, with the same PAW files. A threshold shift is the vacuum step of a blank, which is the same stack with a layer of HfO₂, less this stack's.", "check_against_measurements": "This method missed its check: for six elements, differences between mean shifts were 0.32 V off, where 0.25 was allowed and predicting no change gives 0.44. That supports a large change's direction, and not its size. The other quantities are unchecked. No measured shift was compared for W. Measured with Y alone, in other stacks: −0.14 V for 0.1 nm of its oxide, and −0.22 V for 0.7 nm (Zheng et al., IEEE Transactions on Electron Devices, 2022).", "limits": "There is no silicon channel, gate metal or fixed charge, and the layer was put at the interface by hand. The potentials have no explicit long-range electrostatics. PET-MAD's energies favour large dipoles more than r²SCAN's do, so it probably exaggerates differences between layers. The slab's free faces can set its gap. The melt's height is fixed by an assumed volume for each oxide, which the added thickness mostly repeats.", "note": "This is one small glass. Its step scatters from glass to glass by 0.6 to 1.2 V, depending on the layer, so only the mean of many is a prediction. A state's shares are as the DFT code divides it among the atoms, and another division would give other shares.", "zero_of_the_shifts": "The blank only adds HfO₂ to HfO₂, which should shift nothing, yet its vacuum step lies 0.26 ± 0.05 V from that of the stack with no layer, for an unknown cause. So the zero of these shifts is unsure by about that much, and those from the blank were mostly more negative than the measured ones.", "threshold_shift_of_all_cells_V": {"mean": -0.401, "standard_error": 0.072, "cells": 128, "mean_from_the_stack_with_no_layer": -0.137}, "r2SCAN": {"vacuum_step_hafnia_less_silica_eV": -0.865, "slab_gap_eV": 3.217, "highest_filled_state_shares": {"O": 0.95, "Si": 0.01, "Hf": 0.03, "Y": 0.02, "W": 0.0}, "lowest_empty_state_shares": {"O": 0.41, "Si": 0.0, "Hf": 0.03, "Y": 0.04, "W": 0.52}, "threshold_shift_V": -0.306, "largest_force_left_eV_per_angstrom": 1.128, "dopants": {"W": {"effective_coordination_number": 4.67, "oxygen_bond_angstrom": 1.839, "share_of_its_oxygens_on_Si": 0.1, "share_of_its_oxygens_on_Hf": 0.4}, "Y": {"effective_coordination_number": 4.95, "oxygen_bond_angstrom": 2.249, "share_of_its_oxygens_on_Si": 0.26, "share_of_its_oxygens_on_Hf": 0.48}}, "Si_O_Si_bridges": 44, "oxygens_on_one_Si": 8, "O_O_bonds": 0}, "structure_from_the_learned_potentials": {"cell_angstrom": [10.5, 10.5, 29.0], "elements": "O O O O O Si Si O O O O O O O Si O O Si O O O Si Si Si Si O O Si O O O Si O Si O O O O O O O Si O O O Si O Si O O Si Si O O Si O Si O O Si Si O O O Si O Si O O Si O Si Hf Hf Hf Hf Hf O O O O Hf O O Hf O Hf Hf Hf O O O O Hf O Hf O O O O O O O O O O O O O O O Hf Hf O Hf O Hf O O O Hf O Hf O O O O Hf O Hf O Hf Hf Hf O O O O O O O O O Hf O O O O Y W O O W O Y Y O O O O Y O Y Y O O O", "tags": "11101111001111100001111010001011000001101101100001000001001011000110000121212121212221212211122211122221221121121221221211112211111121221221221111111111111111111111111", "positions_angstrom": [[0.196, 6.747, 15.233], [0.99, 8.036, 13.102], [2.196, 4.614, 9.777], [6.349, 4.383, 5.503], [6.869, 8.967, 9.03], [2.073, 8.688, 12.092], [1.986, 4.616, 11.391], [2.262, 8.242, 10.496], [3.03, 7.819, 5.855], [0.044, 4.913, 8.234], [10.489, 0.308, 9.65], [8.584, 2.728, 11.849], [7.287, 10.065, 11.398], [7.568, 4.911, 10.878], [0.195, 8.23, 14.53], [4.617, 9.996, 6.024], [5.6, 1.878, 5.509], [1.66, 4.864, 8.29], [2.139, 3.711, 7.258], [2.307, 5.964, 12.152], [7.503, 7.52, 11.198], [7.237, 3.342, 11.044], [2.486, 9.147, 9.145], [7.954, 4.515, 5.767], [6.674, 6.239, 10.633], [3.749, 8.804, 8.204], [10.024, 2.492, 7.189], [2.183, 3.877, 5.637], [6.849, 2.735, 9.571], [4.959, 3.397, 7.583], [1.498, 10.213, 11.979], [10.051, 3.047, 11.121], [3.728, 3.622, 5.207], [8.817, 10.15, 5.903], [9.662, 0.844, 5.172], [1.021, 2.878, 5.041], [1.15, 9.013, 8.202], [4.298, 1.19, 12.324], [6.437, 6.421, 9.029], [2.187, 6.271, 7.695], [0.376, 4.334, 11.659], [4.39, 2.577, 11.546], [5.723, 0.973, 7.982], [9.299, 8.679, 9.75], [2.537, 0.202, 9.694], [6.803, 7.678, 8.054], [1.872, 5.429, 5.228], [10.202, 9.527, 8.686], [5.679, 7.827, 6.885], [0.806, 2.017, 11.212], [5.149, 3.364, 5.955], [10.038, 2.383, 5.561], [9.385, 9.998, 7.405], [8.171, 4.303, 7.383], [5.798, 0.552, 6.4], [4.348, 2.374, 9.926], [9.48, 3.697, 8.131], [8.848, 3.365, 5.021], [0.016, 1.131, 14.556], [4.233, 8.568, 6.69], [7.8, 8.917, 10.396], [9.453, 3.138, 9.622], [7.244, 10.468, 6.02], [8.555, 5.945, 5.251], [9.135, 7.288, 5.97], [3.18, 3.597, 11.97], [5.47, 2.38, 8.761], [8.223, 7.359, 7.329], [0.26, 7.228, 6.148], [1.817, 6.752, 6.183], [8.934, 8.699, 5.169], [1.233, 0.58, 10.639], [0.986, 1.374, 23.543], [5.149, 4.787, 19.86], [3.581, 3.125, 22.458], [10.48, 8.36, 19.871], [8.829, 6.624, 22.434], [3.985, 3.079, 20.321], [2.464, 4.873, 22.162], [6.325, 10.115, 20.006], [7.709, 4.875, 22.15], [2.545, 10.005, 18.679], [4.952, 3.129, 23.931], [7.394, 10.119, 23.968], [6.246, 1.373, 23.554], [1.014, 3.024, 19.511], [3.582, 6.626, 22.455], [7.814, 2.928, 17.604], [8.827, 10.124, 22.434], [2.138, 3.122, 23.979], [0.967, 5.203, 17.885], [1.074, 6.524, 20.066], [3.786, 6.655, 20.27], [6.246, 4.874, 23.551], [10.196, 3.124, 23.91], [0.99, 4.872, 23.545], [1.023, 9.375, 15.387], [7.041, 2.283, 15.819], [3.78, 1.232, 18.15], [4.991, 1.381, 21.972], [4.991, 8.375, 21.971], [7.395, 6.625, 23.966], [2.137, 6.625, 23.971], [1.343, 8.344, 18.321], [7.71, 8.374, 22.147], [10.238, 1.378, 21.953], [6.121, 5.417, 17.639], [9.057, 10.172, 20.274], [10.239, 8.378, 21.955], [3.729, 4.876, 18.388], [6.37, 1.114, 17.994], [6.248, 8.372, 23.55], [7.807, 6.72, 18.606], [7.394, 3.126, 23.968], [0.99, 8.376, 23.542], [6.311, 6.574, 19.983], [3.579, 10.128, 22.454], [4.95, 10.128, 23.926], [8.165, 10.139, 16.512], [2.136, 10.125, 23.975], [9.933, 5.393, 16.503], [9.074, 6.598, 20.291], [5.179, 1.409, 19.721], [3.825, 10.168, 20.289], [10.197, 6.626, 23.909], [4.95, 6.626, 23.931], [3.254, 6.336, 16.489], [5.227, 8.37, 19.814], [1.684, 2.597, 15.946], [2.504, 6.68, 18.607], [9.052, 8.37, 18.484], [10.344, 4.8, 19.825], [8.827, 3.125, 22.435], [10.28, 1.444, 19.885], [2.463, 1.377, 22.16], [10.238, 4.873, 21.957], [9.154, 3.13, 20.4], [2.465, 8.378, 22.161], [4.989, 4.879, 21.972], [1.075, 10.247, 20.018], [10.194, 10.13, 23.908], [7.71, 1.374, 22.156], [5.417, 6.044, 14.979], [7.812, 10.11, 18.543], [6.363, 3.276, 19.26], [5.892, 3.166, 11.954], [1.233, 0.634, 17.503], [9.212, 3.611, 16.22], [5.404, 9.974, 12.539], [4.72, 5.291, 16.475], [3.829, 8.398, 18.353], [6.572, 8.379, 18.043], [1.428, 0.792, 15.647], [9.143, 8.774, 14.364], [5.158, 1.218, 16.094], [2.433, 3.113, 17.893], [5.32, 6.172, 11.474], [8.967, 1.463, 18.315], [6.254, 10.178, 14.552], [8.83, 4.856, 18.401], [7.454, 8.352, 15.64], [3.608, 8.544, 12.722], [4.082, 6.387, 13.074], [8.379, 0.844, 14.76], [4.379, 3.552, 16.163], [8.31, 6.587, 16.573], [3.168, 0.517, 15.214]]}, "structure_after_r2SCAN": {"cell_angstrom": [10.5, 10.5, 29.0], "elements": "O O O O O Si Si O O O O O O O Si O O Si O O O Si Si Si Si O O Si O O O Si O Si O O O O O O O Si O O O Si O Si O O Si Si O O Si O Si O O Si Si O O O Si O Si O O Si O Si Hf Hf Hf Hf Hf O O O O Hf O O Hf O Hf Hf Hf O O O O Hf O Hf O O O O O O O O O O O O O O O Hf Hf O Hf O Hf O O O Hf O Hf O O O O Hf O Hf O Hf Hf Hf O O O O O O O O O Hf O O O O Y W O O W O Y Y O O O O Y O Y Y O O O", "tags": "11101111001111100001111010001011000001101101100001000001001011000110000121212121212221212211122211122221221121121221221211112211111121221221221111111111111111111111111", "positions_angstrom": [[0.215, 6.192, 14.595], [0.817, 7.538, 12.486], [2.19, 4.46, 9.75], [6.349, 4.383, 5.503], [6.98, 8.964, 9.075], [1.911, 8.581, 11.897], [2.002, 4.262, 11.364], [2.411, 8.204, 10.369], [3.03, 7.819, 5.855], [0.044, 4.913, 8.234], [10.364, 0.362, 9.561], [8.401, 2.84, 11.843], [7.59, 9.971, 11.448], [7.137, 4.967, 11.059], [0.036, 7.664, 13.938], [4.617, 9.996, 6.024], [5.6, 1.878, 5.509], [1.66, 4.864, 8.29], [2.139, 3.711, 7.258], [2.629, 5.486, 12.13], [7.676, 7.466, 11.152], [6.991, 3.369, 11.133], [2.479, 9.197, 9.103], [7.954, 4.515, 5.767], [6.496, 6.396, 10.717], [3.749, 8.804, 8.204], [10.024, 2.492, 7.189], [2.183, 3.877, 5.637], [6.754, 2.804, 9.612], [4.959, 3.397, 7.583], [1.18, 10.028, 11.847], [9.882, 3.055, 11.146], [3.728, 3.622, 5.207], [8.817, 10.15, 5.903], [9.662, 0.844, 5.172], [1.021, 2.878, 5.041], [1.15, 9.013, 8.202], [4.484, 0.756, 12.176], [6.296, 6.508, 9.094], [2.187, 6.271, 7.695], [0.351, 4.266, 11.636], [4.302, 2.202, 11.509], [5.723, 0.973, 7.982], [9.466, 8.543, 9.731], [2.412, 0.228, 9.724], [6.803, 7.678, 8.054], [1.872, 5.429, 5.228], [10.202, 9.527, 8.686], [5.679, 7.827, 6.885], [0.489, 1.887, 11.317], [5.149, 3.364, 5.955], [10.038, 2.383, 5.561], [9.385, 9.998, 7.405], [8.171, 4.303, 7.383], [5.798, 0.552, 6.4], [4.31, 2.168, 9.87], [9.48, 3.697, 8.131], [8.848, 3.365, 5.021], [-0.25, 0.647, 13.946], [4.233, 8.568, 6.69], [8.013, 8.845, 10.383], [9.377, 3.16, 9.618], [7.244, 10.468, 6.02], [8.555, 5.945, 5.251], [9.135, 7.288, 5.97], [2.88, 2.934, 11.844], [5.437, 2.367, 8.759], [8.223, 7.359, 7.329], [0.26, 7.228, 6.148], [1.817, 6.752, 6.183], [8.934, 8.699, 5.169], [1.049, 0.564, 10.625], [1.038, 0.668, 22.604], [5.262, 4.043, 18.965], [3.632, 2.418, 21.519], [10.502, 7.683, 18.945], [8.88, 5.918, 21.496], [3.968, 2.397, 19.338], [2.516, 4.167, 21.223], [6.339, 9.395, 19.049], [7.761, 4.169, 21.211], [2.545, 9.327, 17.811], [5.003, 2.422, 22.992], [7.445, 9.412, 23.029], [6.297, 0.666, 22.615], [1.091, 2.358, 18.748], [3.633, 5.92, 21.516], [7.729, 2.194, 16.589], [8.878, 9.418, 21.495], [2.189, 2.416, 23.04], [1.086, 4.481, 17.034], [1.129, 5.861, 19.171], [3.818, 5.962, 19.329], [6.297, 4.168, 22.612], [10.247, 2.418, 22.971], [1.042, 4.165, 22.606], [0.799, 8.871, 14.76], [6.986, 1.458, 14.84], [3.769, 0.515, 17.257], [5.042, 0.674, 21.034], [5.043, 7.668, 21.032], [7.446, 5.918, 23.027], [2.188, 5.918, 23.032], [1.368, 7.659, 17.417], [7.762, 7.667, 21.208], [10.289, 0.671, 21.014], [6.312, 4.404, 16.768], [9.105, 9.495, 19.316], [10.29, 7.672, 21.016], [3.892, 4.253, 17.412], [6.324, 0.44, 17.05], [6.299, 7.665, 22.611], [7.884, 5.991, 17.719], [7.445, 2.419, 23.029], [1.041, 7.669, 22.603], [6.344, 5.825, 19.051], [3.63, 9.421, 21.515], [5.001, 9.421, 22.987], [7.982, 9.384, 15.612], [2.187, 9.419, 23.036], [9.966, 4.641, 15.66], [9.126, 5.908, 19.384], [5.212, 0.69, 18.793], [3.852, 9.434, 19.368], [10.248, 5.919, 22.97], [5.002, 5.92, 22.992], [3.411, 5.642, 15.491], [5.244, 7.641, 18.864], [1.385, 2.117, 15.351], [2.513, 6.009, 17.698], [9.062, 7.678, 17.567], [10.43, 4.084, 18.938], [8.879, 2.419, 21.496], [10.31, 0.732, 18.894], [2.514, 0.67, 21.221], [10.29, 4.166, 21.018], [9.212, 2.414, 19.46], [2.517, 7.672, 21.222], [5.04, 4.173, 21.033], [1.128, 9.501, 19.197], [10.246, 9.424, 22.969], [7.761, 0.667, 21.217], [5.679, 5.444, 14.334], [7.813, 9.423, 17.58], [6.416, 2.466, 18.503], [5.639, 3.064, 11.973], [1.085, 0.103, 16.914], [9.045, 2.991, 15.262], [5.279, 9.31, 11.87], [4.866, 4.496, 15.637], [3.841, 7.723, 17.405], [6.565, 7.58, 17.146], [1.148, 0.32, 15.022], [9.011, 8.118, 13.619], [5.078, 0.465, 15.112], [2.503, 2.441, 17.19], [5.266, 6.907, 11.664], [8.927, 0.783, 17.361], [5.934, 9.211, 13.863], [8.975, 4.169, 17.514], [7.29, 7.516, 14.822], [3.294, 8.591, 12.754], [3.834, 6.587, 13.361], [8.234, -0.046, 13.729], [4.46, 2.844, 15.161], [8.348, 5.836, 15.715], [2.859, 0.069, 14.575]]}, "run_times": ["melt and quench of 2 cells with the learned potential PET-MAD, 64 runs (167 atoms): 2,083 to 6,681 s each on 4 vCPUs (AMD EPYC, Intel Xeon).", "r²SCAN relaxation, 128 runs (167 atoms): 107 to 625 s each on 16 vCPUs (AMD EPYC, Intel Xeon).", "HSE06 single point, 4 runs (167 atoms): 434 to 575 s each on 16 vCPUs (AMD EPYC)."]}